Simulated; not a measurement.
{"material": "amorphous SiO₂/largely crystalline HfO₂ with an oxide layer of Ba", "family": "dipole layers between amorphous silica and largely crystalline hafnia", "design": {"dopant": "Ba", "codopant": null, "share": 50}, "added_cations_1e14_per_cm2": {"Ba": 7.26}, "method": "Learned potentials made this structure. NEP89 quenched the two films, and PET-MAD relaxed them, and then, with every mass set to 25 u, melted the middle of the stack at 5000 K, held it at 3200 K for 4.5 ps, cooled it to 1400 K in 9 ps and then to 100 K, and relaxed it. r²SCAN at 500 eV (PAW, Γ point, dipole correction) then relaxed it for up to 12 steps, towards 0.12 eV/Å. Atoms tagged 0 stayed where the potentials put them, and those tagged 2 moved as one body. The undoped stacks' and crystalline oxides' values were calculated beforehand in the DFT code, with the same PAW files. A threshold shift is the vacuum step of a blank, which is the same stack with a layer of HfO₂, less this stack's.", "check_against_measurements": "This method missed its check: for six elements, differences between mean shifts were 0.32 V off, where 0.25 was allowed and predicting no change gives 0.44. That supports a large change's direction, and not its size. The other quantities are unchecked. No measured shift was compared for Ba.", "limits": "There is no silicon channel, gate metal or fixed charge, and the layer was put at the interface by hand. The potentials have no explicit long-range electrostatics. PET-MAD's energies favour large dipoles more than r²SCAN's do, so it probably exaggerates differences between layers. The slab's free faces can set its gap. The melt's height is fixed by an assumed volume for each oxide, which the added thickness mostly repeats.", "note": "This is one small glass. Its step scatters from glass to glass by 0.6 to 1.2 V, depending on the layer, so only the mean of many is a prediction. A state's shares are as the DFT code divides it among the atoms, and another division would give other shares.", "zero_of_the_shifts": "The blank only adds HfO₂ to HfO₂, which should shift nothing, yet its vacuum step lies 0.26 ± 0.05 V from that of the stack with no layer, for an unknown cause. So the zero of these shifts is unsure by about that much, and those from the blank were mostly more negative than the measured ones.", "threshold_shift_of_all_cells_V": {"mean": -1.329, "standard_error": 0.079, "cells": 126, "mean_from_the_stack_with_no_layer": -1.066}, "r2SCAN": {"vacuum_step_hafnia_less_silica_eV": 0.218, "slab_gap_eV": 3.62, "highest_filled_state_shares": {"O": 0.95, "Si": 0.0, "Hf": 0.04, "Ba": 0.01}, "lowest_empty_state_shares": {"O": 0.63, "Si": 0.19, "Hf": 0.02, "Ba": 0.16}, "threshold_shift_V": -1.225, "largest_force_left_eV_per_angstrom": 0.095, "dopants": {"Ba": {"effective_coordination_number": 5.85, "oxygen_bond_angstrom": 2.733, "share_of_its_oxygens_on_Si": 0.4, "share_of_its_oxygens_on_Hf": 0.71}}, "Si_O_Si_bridges": 43, "oxygens_on_one_Si": 10, "O_O_bonds": 0}, "structure_from_the_learned_potentials": {"cell_angstrom": [10.5, 10.5, 30.0], "elements": "O Si O Si O O O O O O Si O Si O O O O Si O Si O O O Si O O Si O O O O Si Si Si O O Si O Si O O O O O O O Si Si Si O Si O Si Si O Si O O O O Si O Si Si O O O O O O Si O O Hf O O Hf Hf Hf Hf O Hf O O Hf O Hf Hf Hf Hf O Hf O O O Hf O O Hf Hf O O O O O O O O O O O Hf Hf O O O O O Hf O Hf Hf O Hf Hf O O O Hf O O O O O O O Hf O O O O O O O Ba Ba O Ba Ba O Ba O Ba Ba O O O O Ba O", "tags": "0111001110100100101001000110011000001110001100011101000001111011111110112112122221121222211112211221122221221212112122212112111222211211111212111111111111111111", "positions_angstrom": [[3.092, 1.121, 7.771], [9.33, 8.591, 11.729], [5.366, 5.848, 9.869], [6.286, 9.029, 11.159], [2.183, 6.984, 5.98], [3.866, 6.94, 8.021], [1.593, 2.322, 9.658], [9.785, 7.773, 10.417], [3.207, 1.516, 11.696], [9.058, 6.115, 8.689], [3.39, 10.372, 11.272], [5.565, 9.463, 7.613], [1.804, 0.98, 8.737], [0.415, 5.416, 10.4], [3.583, 2.873, 5.957], [0.832, 9.074, 6.619], [8.967, 3.726, 11.03], [8.568, 6.41, 7.179], [2.42, 10.389, 9.879], [7.041, 9.083, 8.175], [3.903, 4.361, 8.254], [9.799, 7.791, 13.069], [1.005, 6.893, 8.292], [4.42, 4.039, 6.74], [9.868, 6.897, 6.29], [5.567, 7.7, 11.742], [6.746, 2.404, 16.968], [9.535, 0.22, 5.611], [8.294, 2.97, 8.24], [0.539, 1.835, 12.01], [5.108, 10.171, 11.117], [8.001, 0.454, 6.143], [0.483, 0.132, 6.345], [3.167, 1.306, 6.166], [6.786, 10.088, 5.405], [8.024, 4.979, 6.556], [1.742, 5.376, 11.295], [7.231, 5.634, 11.551], [7.467, 4.028, 11.696], [7.524, 7.674, 7.421], [7.779, 2.079, 5.965], [0.487, 0.898, 7.792], [6.967, 8.843, 9.727], [10.334, 5.694, 14.656], [7.997, 10.326, 7.672], [5.934, 3.531, 6.947], [3.774, 6.914, 6.376], [8.27, 2.733, 9.852], [1.868, 2.358, 11.248], [2.941, 9.423, 12.439], [7.532, 3.424, 6.888], [4.736, 5.377, 12.512], [3.947, 5.738, 9.127], [5.308, 9.598, 6.016], [4.627, 8.132, 5.665], [0.841, 7.464, 6.768], [4.285, 0.281, 5.598], [8.977, 1.315, 10.224], [7.727, 9.052, 12.035], [10.176, 9.944, 11.578], [9.666, 0.969, 11.678], [4.343, 5.45, 5.912], [10.364, 6.595, 9.455], [5.674, 6.083, 11.441], [6.773, 3.055, 10.508], [1.505, 6.302, 12.601], [2.1, 3.869, 11.811], [2.884, 5.925, 10.318], [8.75, 1.192, 12.941], [1.712, 0.873, 5.534], [0.476, 6.897, 13.764], [5.564, 3.358, 16.348], [3.722, 3.183, 22.588], [9.01, 8.712, 17.591], [4.481, 4.141, 18.82], [8.922, 8.429, 24.542], [1.131, 5.903, 16.411], [10.219, 3.178, 24.171], [2.308, 8.43, 23.07], [4.971, 3.178, 24.172], [6.443, 10.178, 22.78], [6.061, 0.53, 19.418], [8.135, 10.23, 18.771], [8.971, 6.678, 22.585], [9.182, 10.127, 20.519], [8.922, 1.431, 24.542], [10.219, 6.678, 24.17], [10.22, 10.177, 24.171], [7.556, 1.428, 23.067], [1.255, 7.68, 19.113], [9.921, 8.458, 19.566], [3.781, 2.894, 20.272], [7.939, 2.224, 15.888], [8.971, 10.177, 22.585], [3.673, 8.431, 24.546], [7.88, 3.2, 20.257], [2.107, 9.353, 18.3], [3.673, 4.935, 24.547], [2.307, 4.932, 23.071], [3.524, 3.581, 17.064], [0.221, 4.41, 17.282], [0.863, 4.929, 24.593], [3.673, 1.432, 24.545], [8.922, 4.93, 24.543], [1.194, 6.68, 22.782], [2.117, 6.032, 18.339], [8.973, 3.179, 22.584], [6.116, 8.428, 24.591], [2.346, 1.623, 21.053], [6.444, 3.178, 22.782], [2.856, 5.021, 15.83], [4.97, 10.178, 24.172], [2.385, 10.382, 20.062], [0.392, 0.371, 19.878], [6.115, 1.428, 24.593], [3.013, 2.124, 15.842], [1.193, 3.179, 22.783], [1.194, 10.18, 22.782], [7.557, 4.928, 23.067], [7.849, 1.211, 20.843], [2.306, 1.43, 23.071], [8.738, 6.778, 20.377], [7.406, 8.378, 16.395], [7.556, 8.429, 23.067], [5.556, 8.599, 17.177], [2.485, 4.588, 20.81], [5.421, 9.147, 19.115], [3.722, 10.18, 22.587], [4.97, 6.678, 24.171], [6.443, 6.678, 22.78], [3.722, 6.681, 22.587], [7.564, 5.083, 20.865], [7.841, 8.483, 21.011], [0.864, 8.429, 24.595], [9.812, 3.362, 19.79], [2.223, 2.957, 18.587], [1.009, 4.421, 19.403], [4.032, 0.892, 19.374], [0.122, 6.125, 20.105], [0.864, 1.428, 24.595], [4.576, 9.283, 15.645], [6.115, 4.927, 24.593], [5.798, 2.406, 20.323], [8.014, 6.907, 18.566], [4.541, 3.133, 13.708], [10.158, 1.78, 17.699], [7.185, 3.611, 13.2], [9.582, 3.26, 14.108], [7.652, 10.349, 14.729], [7.505, 3.121, 18.261], [3.864, 7.461, 13.909], [2.261, 8.456, 20.786], [4.671, 6.471, 19.999], [2.186, 10.19, 15.78], [9.743, 10.058, 16.36], [6.134, 0.971, 17.46], [0.139, 7.465, 17.311], [5.146, 6.759, 17.247], [7.272, 5.545, 16.674], [1.446, 7.6, 14.841]]}, "structure_after_r2SCAN": {"cell_angstrom": [10.5, 10.5, 30.0], "elements": "O Si O Si O O O O O O Si O Si O O O O Si O Si O O O Si O O Si O O O O Si Si Si O O Si O Si O O O O O O O Si Si Si O Si O Si Si O Si O O O O Si O Si Si O O O O O O Si O O Hf O O Hf Hf Hf Hf O Hf O O Hf O Hf Hf Hf Hf O Hf O O O Hf O O Hf Hf O O O O O O O O O O O Hf Hf O O O O O Hf O Hf Hf O Hf Hf O O O Hf O O O O O O O Hf O O O O O O O Ba Ba O Ba Ba O Ba O Ba Ba O O O O Ba O", "tags": "0111001110100100101001000110011000001110001100011101000001111011111110112112122221121222211112211221122221221212112122212112111222211211111212111111111111111111", "positions_angstrom": [[3.092, 1.121, 7.771], [9.299, 8.706, 11.624], [5.368, 5.882, 9.852], [6.254, 9.094, 11.148], [2.183, 6.984, 5.98], [3.866, 6.94, 8.021], [1.591, 2.346, 9.622], [9.721, 7.986, 10.232], [3.206, 1.587, 11.65], [9.058, 6.115, 8.689], [3.375, 10.431, 11.29], [5.565, 9.463, 7.613], [1.804, 0.98, 8.737], [0.371, 5.628, 10.497], [3.583, 2.873, 5.957], [0.832, 9.074, 6.619], [9.073, 3.868, 10.911], [8.568, 6.41, 7.179], [2.406, 10.407, 9.885], [7.041, 9.083, 8.175], [3.903, 4.361, 8.254], [9.796, 7.804, 12.861], [1.005, 6.893, 8.292], [4.42, 4.039, 6.74], [9.868, 6.897, 6.29], [5.538, 7.77, 11.733], [6.615, 2.725, 16.8], [9.535, 0.22, 5.611], [8.294, 2.97, 8.24], [0.553, 1.898, 11.999], [5.093, 10.248, 11.103], [8.001, 0.454, 6.143], [0.483, 0.132, 6.345], [3.167, 1.306, 6.166], [6.786, 10.088, 5.405], [8.024, 4.979, 6.556], [1.743, 5.462, 11.295], [7.308, 5.813, 11.442], [7.635, 4.233, 11.677], [7.524, 7.674, 7.421], [7.779, 2.079, 5.965], [0.487, 0.898, 7.792], [6.911, 8.84, 9.714], [10.257, 5.819, 14.492], [7.997, 10.326, 7.672], [5.934, 3.531, 6.947], [3.774, 6.914, 6.376], [8.301, 2.82, 9.862], [1.864, 2.419, 11.213], [2.949, 9.526, 12.492], [7.532, 3.424, 6.888], [4.839, 5.406, 12.486], [3.947, 5.738, 9.127], [5.308, 9.598, 6.016], [4.627, 8.132, 5.665], [0.841, 7.464, 6.768], [4.285, 0.281, 5.598], [8.992, 1.396, 10.211], [7.712, 9.172, 11.97], [10.17, 10.043, 11.591], [9.663, 1.065, 11.674], [4.343, 5.45, 5.912], [10.33, 6.7, 9.446], [5.722, 6.166, 11.408], [6.851, 3.186, 10.59], [1.606, 6.381, 12.606], [2.069, 3.938, 11.751], [2.873, 5.949, 10.284], [8.715, 1.358, 12.889], [1.712, 0.873, 5.534], [0.466, 7.005, 13.64], [5.478, 3.682, 16.111], [3.455, 3.427, 22.321], [8.895, 8.992, 17.305], [4.283, 4.378, 18.616], [8.655, 8.673, 24.276], [0.982, 6.117, 16.28], [9.952, 3.422, 23.904], [2.041, 8.675, 22.803], [4.704, 3.423, 23.905], [6.176, 10.423, 22.514], [5.815, 0.716, 19.162], [7.914, 10.454, 18.469], [8.704, 6.922, 22.318], [8.908, 10.346, 20.267], [8.655, 1.675, 24.276], [9.952, 6.922, 23.904], [9.953, 10.422, 23.905], [7.289, 1.673, 22.8], [1.008, 7.906, 18.928], [9.669, 8.672, 19.342], [3.562, 3.1, 20.031], [7.82, 2.469, 15.751], [8.704, 10.421, 22.318], [3.406, 8.676, 24.279], [7.669, 3.436, 20.057], [1.822, 9.588, 18.094], [3.406, 5.179, 24.28], [2.04, 5.176, 22.804], [3.427, 3.809, 16.828], [-0.031, 4.637, 17.067], [0.596, 5.173, 24.326], [3.406, 1.676, 24.278], [8.656, 5.174, 24.276], [0.927, 6.925, 22.515], [1.93, 6.293, 18.15], [8.706, 3.423, 22.317], [5.849, 8.672, 24.324], [2.074, 1.876, 20.778], [6.177, 3.422, 22.515], [2.686, 5.23, 15.654], [4.703, 10.422, 23.905], [2.147, 10.603, 19.85], [0.134, 0.571, 19.665], [5.848, 1.672, 24.326], [3.018, 2.346, 15.55], [0.926, 3.423, 22.516], [0.927, 10.425, 22.516], [7.29, 5.173, 22.8], [7.608, 1.431, 20.571], [2.039, 1.674, 22.804], [8.444, 7.026, 20.091], [7.431, 8.546, 16.016], [7.289, 8.673, 22.801], [5.616, 8.623, 16.932], [2.253, 4.828, 20.563], [5.206, 9.306, 18.786], [3.455, 10.424, 22.32], [4.703, 6.922, 23.904], [6.176, 6.922, 22.513], [3.455, 6.926, 22.32], [7.296, 5.33, 20.6], [7.559, 8.729, 20.738], [0.598, 8.673, 24.328], [9.613, 3.558, 19.604], [2.032, 3.204, 18.3], [0.777, 4.627, 19.19], [3.795, 1.083, 19.147], [-0.177, 6.32, 19.801], [0.598, 1.672, 24.328], [4.705, 9.5, 15.46], [5.848, 5.172, 24.326], [5.569, 2.594, 20.063], [7.653, 7.234, 18.298], [4.713, 3.139, 13.574], [9.995, 1.968, 17.548], [7.454, 3.912, 13.212], [9.754, 3.3, 14.164], [7.372, 10.644, 14.592], [7.349, 3.48, 18.061], [3.889, 7.361, 14.061], [2.021, 8.671, 20.559], [4.447, 6.685, 19.823], [2.24, 10.369, 15.555], [9.636, 10.349, 16.112], [5.929, 1.336, 17.278], [-0.089, 7.653, 17.092], [5.1, 6.842, 16.601], [7.476, 5.72, 16.284], [1.365, 7.756, 14.741]]}, "run_times": ["melt and quench of 2 cells with the learned potential PET-MAD, 64 runs (160 atoms): 2,282 to 7,462 s each on 4 vCPUs (AMD EPYC, Intel Xeon).", "r²SCAN relaxation, 126 runs (160 atoms): 100 to 864 s each on 16 vCPUs (AMD EPYC, Intel Xeon).", "HSE06 single point, 4 runs (160 atoms): 441 to 710 s each on 16 vCPUs (AMD EPYC, Intel Xeon)."]}